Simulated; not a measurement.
{"formula": "Ag2GeO3", "space_group": "P2_12_12_1", "property": "point defect", "of": {"defect": "interstitial Ge"}, "method": {"name": "HSE06 supercell at one k-point, with the atoms held where r²SCAN left them after a search in PBEsol, and corrected for its size", "program": "VASP 6.6.1, with our DFT code for the band gap and the permittivities, and pydefect 0.10.1 for the correction", "known_error": "This sort of defect wasn't checked systematically, but donors' levels deeper than 0.1 eV were 0.3 eV from measured ones on average, and anion vacancies' 0.5 eV."}, "notes": ["Charges from +4 to 0 were calculated, in a supercell of 96 atoms whose images lie 11.6 Å apart. There, at one mean-value k-point, away from Γ, VASP relaxed 18 defect structures with PBEsol, and then, with r²SCAN, the best at each charge that the defect held. A relaxation stops, often at its first step in the second functional, once it is predicted to gain under 4 meV more in the first or 8 meV in the second, and that gain is counted. One that runs out of steps may have up to 50 meV left. The size correction (after Kumagai and Oba) uses a static permittivity of 9.2 to 9.7 by axis, from our DFT code's perturbation theory with r²SCAN. That functional gives this crystal a direct gap of only 0.51 eV, so the permittivity is a rough one, from a coarse k-mesh that avoids the points of high symmetry.", "Only its likeliest places were calculated, so a lower one may have been missed. Only the nearest neighbours are listed, so longer bonds may be left out.", "The remaining notes are on the crystal's structure and ground state.", "r²SCAN puts Cu's and Ag's filled d levels too high, so such a compound's gap is typically 0.8 to 1.5 eV too narrow, and can close."], "caution": "Some of these results are doubtful; see the notes after them.", "values": {"host_band_gap_eV": 1.31, "stable_charges": null, "transition_levels": [{"charges": "+2/+1", "above_valence_band_eV": null, "below_conduction_band_eV": null}, {"charges": "+1/0", "above_valence_band_eV": null, "below_conduction_band_eV": null}]}, "structure": {"cell": {"a": 4.655, "b": 6.985, "c": 10.569}, "sites": [["Ag", "4a", 0.0174, 0.1039, 0.2729], ["Ag", "4a", 0.0905, 0.1292, 0.6245], ["Ge", "4a", 0.019, 0.6319, 0.5646], ["O", "4a", 0.1516, 0.9154, 0.959], ["O", "4a", 0.1945, 0.6436, 0.7107], ["O", "4a", 0.2279, 0.3282, 0.9404]], "relaxed_in": "r²SCAN", "starting_structure": "a calculated one from the Materials Project"}, "ground_state": {"method": "r²SCAN", "program": "our DFT code", "energy_above_hull_meV_per_atom": 15, "magnetic_order": "none"}, "notes_on_the_results": {"notes": ["VASP then ran HSE06 on two of the defect's structures and on the perfect cell, with the atoms held. Those are the states that were stable in r²SCAN or might become so, and the hybrid hasn't tested any other charge. The valence-band top is the perfect cell's highest level, moved by r²SCAN's step from its k-point to the true top, and the gap of 1.3 eV is HSE06's by our DFT code.", "As the Fermi level rises through the gap, the defect's charge seems to go from +2 to +1, then 0. (+2/+1) isn't settled: at a charge of +1, no state was found that holds its electron, but with a calculated band mass of 0.55 free-electron masses that would be bound too tightly for a hydrogen-like model. (+1/0) isn't settled: at a charge of +1, no state was found that holds its electron, but with a calculated band mass of 0.55 free-electron masses that would be bound too tightly for a hydrogen-like model. It isn't known whether the defect can turn negative.", "Counting from the valence-band top, the study from r²SCAN's energies, in the same gap, has (+2/+1) not settled; (+1/0) not settled. Not all of that study's levels are settled.", "At a charge of +2, it has 2 O at 1.87 Å.", "In HSE06 some of the charge is in a band at a charge of +1, so that state is left out.", "These further numbers aren't settled. A state at a charge of +1 isn't counted, since some of the charge is in a band. If it is counted, then by HSE06's own states, at +2 and +1, (+2/+1) lies 0.21 eV inside the conduction band. The energy of so spread an electron depends on the cell. At its one k-point, the perfect crystal's lowest empty level lies 0.55 eV above the conduction-band bottom, and the electron gains up to 0.10 eV by exchange with itself."]}, "run_times": {"this_property": ["Our DFT code, r²SCAN single point (24 atoms, 36 k-points): 24 s on 4 vCPUs (AMD EPYC).", "Our DFT code, HSE06 single point with band energies (24 atoms, 64 k-points, bands at 1 k-point): 2.7 min on 32 vCPUs (AMD EPYC).", "Our DFT code, r²SCAN single point with band energies (24 atoms, 64 k-points, bands at 4 k-points): 1.7 min on 4 vCPUs (Intel Xeon).", "Our DFT code, r²SCAN DFPT permittivity and Born charges with their ground state (24 atoms, 30 k-points): 5.7 min on 16 vCPUs (AMD EPYC).", "Our DFT code, r²SCAN DFPT Γ-point phonons with their ground state (24 atoms, 30 k-points): 79 min on 16 vCPUs (AMD EPYC).", "pydefect, finite-size charge corrections, 17 runs: 2 to 3 s each on 4 vCPUs (AMD EPYC), summing to 35 s.", "Its runs, timed or not, include those on the perfect crystal, and the semilocal search for the defect's structures."]}}